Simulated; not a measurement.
{"step": "HCN* → CN* + H*", "face": "HfSi(210)", "about": "Part of a network of reactions for the thermal atomic layer deposition of HfSi on itself. The slab was cut from the crystal at rev-vdW-DF2's lattice (a = 6.878, b = 3.778, c = 5.234 Å), and is 6.0 Å thick, with its lowest 42% of atoms held and Si outermost. In rev-vdW-DF2 it had the lowest surface energy of 39 endings of 9 low-index faces that aren't polar, each in its smallest cell, at chemical potentials midway between those of the film's equilibria with its two neighbouring solids. In rev-vdW-DF2's tests of this slab with Cl, CO and an adatom, a finer k-mesh than the energies' moved an energy of adsorption by up to 0.004 eV (0.2%), a wider cell (where the site was the same) by 0.009 eV (0.5%), and more held layers by 0.07 eV (4.1%), where the percentages are of those energies' mean size.", "method": "Plane-wave PAW DFT in our DFT code. rev-vdW-DF2 made the structures and vibrations, from starts that learned potentials proposed, and r²SCAN+rVV10, optB88-vdW and RPBE are single points on those structures. optB88-vdW is close kin to rev-vdW-DF2, so their agreement shows little, and RPBE has no dispersion, so it binds large fragments too weakly. A star marks what is adsorbed. Each fragment is alone in its cell on a clean face, where a film that grows is crowded and rough. Energies are electronic, with no zero-point energy unless they say so. The slab is Hf24Si24, with its lowest 20 atoms held, in a cell of 1.07 nm² by 20 Å, with a dipole correction. Its k-mesh is 2×2 shifted for structures and 3×3 for energies, which are extrapolated from a Gaussian smearing of 0.2 eV. Each energy had a search for lower electronic states. rev-vdW-DF2's also tested for a magnet, and the other methods have spin only where it found one. Wavenumbers are with the slab held still, so by the reduced mass the stretch of a bond to one of its atoms is too low, by up to about half where that atom is much the lighter. Reactants and products are each at their lowest found, and apart, from runs that aren't among those timed here. Free molecules and solids were relaxed in rev-vdW-DF2 too, in cells and meshes of their own, and each method has one cutoff for them and the slab. Atoms count as bonded within 1.22 times the sum of their covalent radii plus 0.1 Å, and hollows of different stacking aren't told apart.", "search": "The learned potential PET-MAD began 18 scans and 40 guesses with the bonds half made, and refined the lowest, which it also tried at 24 other places. Another learned potential climbed from 32 copies of the lowest tops. DFT tried 3 of the lowest paths, and a lower one may exist. Moves between sites and conformers are taken to be faster than the step. One calculator jumped between all these structures, which is the likely cause of any warning on its trajectory's energy.", "known_errors": ["Against 15 barriers of small molecules on Ru, Rh, Ir and NiAl, derived from measurements (three are those of functionals that match molecular beams, one of them RPBE), the mean absolute error was 0.41 eV (46% of the mean size) in rev-vdW-DF2, 0.50 (55%) in r²SCAN+rVV10, 0.35 (39%) in optB88-vdW and 0.16 (18%) in RPBE. On average rev-vdW-DF2 put the 7 from the gas 0.56 eV (77%) too low, the 5 splittings on the surface 0.29 eV (31%) too low and the 3 recombinations 0.28 eV (22%) too high. In rev-vdW-DF2, 29 differences between them of over 0.2 eV (0.87 on average) were 58% off, and 86% had the right sign. So rev-vdW-DF2 missed our pass mark (0.2 eV and 25%, with differences under 50% off and 85% right in sign). RPBE met it. Trends between faces are barely tested. No measured case had a halogen, a precursor or a large ligand, or was on Mo or a silicide.", "A random 162 steps were searched again on PET-MAD alone, about three times as hard and from another seed. In rev-vdW-DF2 its top was over 0.1 eV lower (about 14% of a typical barrier) in 24, and that much higher in 11. Only 10 of the lower ones were converged saddles that lead to the products, and those were at most 0.5 eV lower.", "As a test of the program alone, VASP made r²SCAN+rVV10 single points on the same structures for 1099 steps of smaller fragments without spin. Its barriers differed from our DFT code's by a mean 0.004 eV (0.6% of their mean size), and by at most 0.03."], "outcome": "The top is a saddle that was converged on DFT's forces, with a negative curvature along its mode. DFT relaxations from its two sides gave the structures before and after it. Those could stop at 0.05 eV/Å, so either may be a shelf and no true minimum.", "top_above_the_reactants_eV": {"rev-vdW-DF2": 0.84, "r²SCAN+rVV10": 0.94, "optB88-vdW": 0.81, "RPBE": 0.73, "range": "0.21 eV, 25% of their mean size (0.13 eV without RPBE)"}, "top_above_the_free_molecule_eV": {"rev-vdW-DF2": -0.94, "r²SCAN+rVV10": -1.0, "optB88-vdW": -0.88, "RPBE": -0.23, "range": "0.77 eV, 101% of their mean size (0.12 eV without RPBE)", "signs": "agree"}, "reaction_energy_eV": {"rev-vdW-DF2": 0.14, "r²SCAN+rVV10": 0.24, "optB88-vdW": 0.13, "RPBE": 0.24, "range": "0.11 eV, 59% of their mean size (0.11 eV without RPBE)", "signs": "agree"}, "rates": {"about": "By transition-state theory, at kT/h over the highest in free energy of the top and the two sides, with no tunnelling, diffusion or count of equivalent paths. Where two fragments meet, a constant is per site, and is to be multiplied by both coverages. The adsorbate's atoms vibrate harmonically on a rigid slab, with imaginary modes and those under 50 cm⁻¹ raised to that, which understates the entropy of what is loosely bound.", "°C": [200, 300, 400], "forward": {"rev-vdW-DF2_zero_point_change_to_the_top_eV": -0.14, "rev-vdW-DF2_prefactor_over_the_top_at_300_°C_per_s": "2.2e+13", "log10_rate_constant_per_s": {"rev-vdW-DF2": [5.8, 7.2, 8.2], "r²SCAN+rVV10": [4.7, 6.3, 7.4], "optB88-vdW": [6.1, 7.5, 8.4], "RPBE": [7.0, 8.2, 9.0], "range": [2.3, 1.9, 1.6], "range_without_RPBE": [1.4, 1.2, 1.0]}}, "backward": {"rev-vdW-DF2_zero_point_change_to_the_top_eV": -0.03, "rev-vdW-DF2_prefactor_over_the_top_at_300_°C_per_s": "1.3e+13", "log10_rate_constant_per_s": {"rev-vdW-DF2": [5.9, 7.2, 8.2], "r²SCAN+rVV10": [6.0, 7.3, 8.2], "optB88-vdW": [6.2, 7.4, 8.3], "RPBE": [8.2, 9.1, 9.7], "range": [2.3, 1.9, 1.5], "range_without_RPBE": [0.3, 0.2, 0.1]}}, "from_the_gas": {"about": "Of an ideal gas that is trapped at every collision, and then either leaves or takes this step, on 15 sites a nm².", "collisions_per_site_and_s_at_10_Pa": [16000.0, 14000.0, 13000.0], "log10_chance_per_collision": {"rev-vdW-DF2": [0.0, 0.0, 0.0], "r²SCAN+rVV10": [0.0, 0.0, 0.0], "optB88-vdW": [0.0, 0.0, 0.0], "RPBE": [-0.5, -0.9, -1.2], "range": [0.5, 0.9, 1.2], "range_without_RPBE": [0.0, 0.0, 0.0]}}}, "in_rev-vdW-DF2": {"apart": {"HCN*": "C to 2 Hf and 1 Si; N to 2 Hf and 1 Si", "CN*": "C to 2 Hf and 1 Si; N to 2 Hf and 1 Si", "H*": "H to 2 Hf"}, "along_the_path": {"before": {"eV_against_the_top_on_the_structures_mesh": -0.26, "parting_C1–H2_Å": 1.16, "bonded": "C to 2 Hf; H to 1 Hf; N to 1 Hf"}, "top": {"eV_against_the_top_on_the_structures_mesh": 0.0, "parting_C1–H2_Å": 1.44, "bonded": "C to 2 Hf; H to 1 Hf; N to 1 Hf"}, "after": {"eV_against_the_top_on_the_structures_mesh": -0.47, "parting_C1–H2_Å": 2.6, "bonded": "C to 2 Hf; H to 2 Hf and 1 Si; N to 1 Hf"}}, "at_the_top": {"bonds_to_the_slab_Å": {"C1–Hf(s)": [2.21, 2.37], "H2–Hf(s)": [2.0], "N3–Hf(s)": [2.23]}, "own_bonds_Å": {"C1–N3": 1.22}, "bader_charge_e": -1.15, "bader_charges_e": {"C1": 0.27, "H2": -0.17, "N3": -1.25}, "work_function_eV": {"clean": 4.4, "with_it": 4.81}, "d_band_centre_of_the_bonded_atoms_when_clean_eV": 1.43, "largest_move_of_a_slab_atom_Å": 0.23, "wavenumbers_cm-1": "846i 164 291 365 368 487 629 1394 1708", "structure_Å": "C1 0.00 0.00 1.03; H2 -0.68 1.27 0.91; N3 -0.29 -0.97 1.72; Hf(s) 0.43 1.23 -0.75; Hf(s) -0.15 -1.97 -0.27"}}, "notes": ["No barrier was sought between the gas and its adsorbed state."], "run_times": ["a search for a fragment's poses with the learned potential PET-MAD (51 atoms): 107 s on 16 vCPUs (AMD EPYC).", "a search for a step's saddles with the learned potential PET-MAD (51 atoms): 253 s on 16 vCPUs (AMD EPYC).", "rev-vdW-DF2 search for a saddle and its ends in our DFT code, with the learned potential PET-MAD choosing the steps (51 atoms): 622 s on 16 vCPUs (AMD EPYC).", "rev-vdW-DF2 relaxation of a slab in our DFT code (48 atoms): 69 s on 16 vCPUs (Intel Xeon).", "rev-vdW-DF2 single point on a slab in our DFT code, with a search for lower electronic states, 3 runs (48 to 51 atoms): 19 to 487 s each on 16 vCPUs (AMD EPYC, Intel Xeon).", "r²SCAN+rVV10 single point on a slab in our DFT code, with a search for lower electronic states, 2 runs (48 to 51 atoms): 100 to 219 s each on 16 vCPUs (Intel Xeon).", "optB88-vdW single point on a slab in our DFT code, with a search for lower electronic states, 2 runs (48 to 51 atoms): 36 to 41 s each on 16 vCPUs (AMD EPYC, Intel Xeon).", "RPBE single point on a slab in our DFT code, with a search for lower electronic states, 2 runs (48 to 51 atoms): 22 to 28 s each on 16 vCPUs (AMD EPYC).", "searches for saddles and their ends with a learned potential, and not DFT (51 atoms): 21 s on one shared H100.", "rev-vdW-DF2 force constants of an adsorbate by finite differences in our DFT code (51 atoms): 155 s on 16 vCPUs (AMD EPYC)."]}